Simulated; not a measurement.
{"formula": "(C6H8N4)I2", "space_group": "C2/m", "property": "effective masses", "method": {"name": "r²SCAN+rVV10 without spin–orbit coupling or phonons, as the bare bands' conductivity masses, averaged over each edge's carriers at 300 K", "program": "The DFT code and BoltzTraP2 26.3.1"}, "notes": ["A carrier's mass is the harmonic mean over directions.", "The distance to the next band is the least at one k-point, among the states within 0.1 eV of the edge.", "Spin–orbit coupling on its heavy atoms can change the masses markedly.", "Coordinates of k are in the reciprocal axes of the conventional cell.", "The remaining notes are on the crystal's structure and ground state.", "In a crystal of molecules, the gap in r²SCAN+rVV10 was typically 35 to 45% narrower than by G₀W₀ in our tests.", "With spin–orbit coupling a gap in r²SCAN+rVV10 is usually too narrow, so it needn't be nearer the real one than the gap without."], "caution": "Some of these results are doubtful; see the notes after them.", "values": {"electron_mass_mₑ": 2.4, "electron_masses_by_direction_mₑ": {"at 3° from c": 1.6, "along b": 1.9, "at 3° from the normal to the bc plane": 9.2}, "electron_density_of_states_mass_mₑ": 3.7, "effective_density_of_conduction_states_at_300_K_per_cm3": 1.8e+20, "conduction_bottom_at": "near k = (0, 0.61, 0)", "distance_to_the_next_conduction_band_eV": 0.64, "hole_mass_mₑ": 8.7, "hole_masses_by_direction_mₑ": {"along b": 6.6, "at 16° from [101]": 8.5, "at 20° from c": 13}, "hole_density_of_states_mass_mₑ": 15, "effective_density_of_valence_states_at_300_K_per_cm3": 1.4e+21, "valence_top_at": "Γ", "distance_to_the_next_valence_band_eV": 0.02}, "structure": {"cell": {"a": 13.469, "b": 7.499, "c": 5.145, "beta": 107.75}, "sites": [["C", "4i", 0.0367, 0, 0.1359], ["C", "8j", 0.0796, 0.1484, 0.2951], ["H", "8j", 0.0679, 0.2896, 0.257], ["H", "8j", 0.1863, 0.1592, 0.6987], ["N", "8j", 0.1442, 0.0891, 0.5299], ["I", "4i", 0.3422, 0, 0.1441]], "relaxed_in": "r²SCAN+rVV10", "starting_structure": "a measured one from the Crystallography Open Database"}, "ground_state": {"method": "r²SCAN+rVV10", "program": "dft", "energy_above_hull_meV_per_atom": 240, "magnetic_order": "none"}, "notes_on_the_results": {"on_the_method": {"known_error": "We have no test on crystals of molecules or on bands as narrow as its holes', whose masses depend strongly on the functional, and whose real carriers often hop as small polarons."}}, "run_times": {"this_property": ["r²SCAN+rVV10 single point with band energies, 5 runs (20 atoms, 36 k-points): from 8 s (bands at 65 k-points) to 14 s (bands at 320 k-points) on 16 vCPUs (AMD EPYC), summing to 55 s.", "BoltzTraP2, band interpolation and Boltzmann transport (20 atoms, 5 bands, 568 irreducible k-points): 8 s on 4 vCPUs (AMD EPYC).", "Together these used 15 vCPU-minutes."]}}